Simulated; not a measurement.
{"formula": "CaRhPdIn", "space_group": "F-43m", "property": "optical response and colour of a metal", "method": {"name": "r²SCAN", "program": "dft", "known_error": "In our tests on 21 metals, its reflectance near 633 nm missed the measured one by 4 percentage points in the median, but by 19 to 28 in copper, TiN and AuAl₂, and in an earlier test by 38 in VN."}, "notes": ["The spectrum is that of independent particles, without local fields or spin–orbit coupling. The free electrons' damping isn't calculated, but taken as 0.1 eV. The transitions between bands are smeared by 0.1 eV, and their lifetimes, which would smooth peaks and dips, are left out.", "A reflectance is a flat surface's at normal incidence, and the colour is that of its mirror reflection in daylight. They and ε are means over polarisations. The film is free-standing and has that mean ε, and the sunlight is AM1.5G. The sphere is far smaller than the wavelength, and a value for a range is a mean over photon energy.", "The lowest plasmon is taken as the first energy at which ε₁ rises through zero with an ε₂ under 2, or under 5 if that zero is sharp. The strongest peak of energy loss can lie far higher."], "values": {"unscreened_plasma_energy_of_free_electrons_eV": 4.67, "lowest_plasmon_eV": 7.48, "interband_onset_eV": null, "reflectance_percent": {"450 nm": 53, "550 nm": 55, "633 nm": 54, "650 nm": 55}, "permittivity_at_633_nm": {"ε1": -3.6, "ε2": 14}, "interband_ε2": {"0.5 eV": 88, "0.75 eV": 33, "1 eV": 24, "1.25 eV": 18, "1.5 eV": 14, "2 eV": 14, "3 eV": 8.1, "5 eV": 4.2}, "plasmonic_quality_−ε1/ε2_at_633_nm": 0.25, "colour_CIELAB": {"L*": 79, "a*": -2, "b*": 2, "C*": 2}, "sunlight_absorbed_by_an_opaque_piece_percent": 37, "daylight_through_a_10_nm_film_percent": 30, "absorption_of_a_small_sphere_in_water_um2_per_um3": {"400 to 700 nm": 23, "700 to 1350 nm": 6.9}, "mean_interband_ε2_from_800_to_2500_nm": 29}, "structure": {"cell": {"a": 6.632}, "sites": [["Ca", "4a", 0, 0, 0], ["Rh", "4c", 0.25, 0.25, 0.25], ["Pd", "4d", 0.75, 0.75, 0.75], ["In", "4b", 0.5, 0.5, 0.5]], "relaxed_in": "r²SCAN", "starting_structure": "a calculated one from the Alexandria database"}, "ground_state": {"method": "r²SCAN", "program": "dft", "energy_above_hull_meV_per_atom": 70, "magnetic_order": "none"}, "notes_on_the_results": {"notes": ["The mean ε₁ first rises through zero at 4.56 eV, but with an ε₂ of 4.2 that is too damped to count as a plasmon. With such a loss a zero counts only if its width is under a fifth of its energy, and this one's width is 2.52 eV. The lowest zero that is sharp, or has little loss, is the plasmon at 7.48 eV.", "Up to 8 eV, the mean ε₂ of the transitions between bands has a local peak of 6.3 at 6.6 eV. It is already over 1 at 0.3 eV, the lowest energy that is looked at, so no onset is given. A clear window, in which it stays under 1 just above the plasmon, is looked for only where the plasmon lies under 5 eV.", "Between 0.5 and 5 eV, a small sphere of it in water absorbs with its most prominent peak at 4.36 eV, where its cross-section for each volume is 73 μm² per μm³ and ε is −0.63 + 4.5i. The sphere's plasmon needs ε₁ near −3.5 and a small ε₂."]}, "run_times": {"this_property": ["r²SCAN single point with independent-particle optics (4 atoms, 9×9×9 k-mesh, 68 bands, k·p interpolation between the k-points): 17 s on 4 vCPUs (AMD EPYC)."]}}